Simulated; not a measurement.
{"formula": "Ti4V3Mo4", "space_group": "C2/m", "property": "orbital make-up of the electronic states", "method": {"name": "r²SCAN, with Löwdin's projections of the states", "program": "our DFT code", "known_error": "In our tests on 61 crystals, our DFT code and VASP agreed within 0.05 eV on a centre and 1 point on a share nine times in ten, but another choice of orbitals often changes a share by 10 to 60% of itself, and typically moves a centre by 0.1 eV, or by 0.3 for an early metal's d and 0.7 for a metal's p."}, "notes": ["Our DFT code projects the states on free atoms' orbitals, made orthogonal by Löwdin's method, and our own script averages over energy, so counts and shares are approximate.", "A shell's centre is the mean energy of the middle 80% of its filled states, over all its element's atoms, and its marks are the means around their 10% and 90% points. Its count includes its share of the bonds, so a formally empty shell has one too.", "Energies are from the Fermi level, and states are counted down to −17 eV. A shell may have gaps between its marks, so its centre is a mean and needn't be a level. Weight in a distant band can pull a mark far out, and the centre too.", "Densities of states are of both spins, and are converged to about 5%, except beside narrow peaks and in dips. Those at the Fermi level are averaged over about 0.1 eV, so beside a steep edge they take in its tail.", "The rest of the states lies in shells that aren't named, such as most elements' outer s, or in no orbital, as between the atoms. Most metals' empty p shells aren't projected on, so their neighbours' counts and shares take in part of that weight.", "The remaining notes are on the crystal's structure and ground state.", "r²SCAN can give a metal moments that are too large, or that the real one lacks, and can choose the wrong order."], "structure": {"cell": {"a": 28.003, "b": 4.35, "c": 2.783, "beta": 93.83}, "sites": [["Ti", "4i", 0.09, 0, 0.6955], ["Ti", "4i", 0.2742, 0, 0.2243], ["V", "2a", 0, 0, 0], ["V", "4i", 0.3644, 0, 0.876], ["Mo", "4i", 0.1798, 0, 0.4325], ["Mo", "4i", 0.4547, 0, 0.6483]], "relaxed_in": "r²SCAN", "starting_structure": "a calculated one from the Alexandria database"}, "values": {"filled_shells": {"Ti 3d": {"electrons_per_atom": 2.9, "centre_eV": -1.56, "lower_mark_eV": -3.2, "upper_mark_eV": -0.3}, "V 3d": {"electrons_per_atom": 3.9, "centre_eV": -1.53, "lower_mark_eV": -3.1, "upper_mark_eV": -0.4}, "Mo 4d": {"electrons_per_atom": 5.5, "centre_eV": -2.06, "lower_mark_eV": -3.5, "upper_mark_eV": -0.7}}, "states_at_the_fermi_level_per_eV_per_atom": 0.93, "mean_states_per_eV_per_atom_in_ranges_from_the_fermi_level": {"−1.5 to 0 eV": 1.31, "−0.3 to 0 eV": 0.93, "0 to 0.3 eV": 1.1, "0 to 1.5 eV": 0.81}, "shares_at_the_fermi_level_percent": {"Ti 3d": 35, "V 3d": 28, "Mo 4d": 21, "the rest": 16}, "states_at_the_fermi_level_per_eV_per_atom_of_its_element": {"Ti 3d": 0.89, "V 3d": 0.97, "Mo 4d": 0.53}}, "ground_state": {"method": "r²SCAN", "program": "our DFT code", "energy_above_hull_meV_per_atom": 40, "magnetic_order": "antiferromagnetic"}, "notes_on_the_results": {"notes": ["Within 1.5 eV of the Fermi level the density of states, per eV and atom and averaged over about 0.1 eV, is highest (1.63) at −0.95 eV. It stays above half of that from −2.12 to +0.58 eV, which reaches beyond those 1.5 eV. Within 1.5 eV of the Fermi level it is lowest (0.49) at +0.80 eV."]}, "run_times": {"this_property": ["Our DFT code, r²SCAN single point with density of states (22 atoms, 448 k-points, 2,700-point k-mesh for the density of states, spin-polarised): 13 min on 16 vCPUs (AMD EPYC)."]}}